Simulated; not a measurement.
{"formula": "CaMg3O4", "space_group": "Pmmm", "property": "large polarons", "method": {"name": "r²SCAN, by Fröhlich's model and Feynman's solution of it, from the band masses, the Born charges and the vibrations at Γ", "program": "dft", "known_error": "In our tests on six simple semiconductors and halides, the electrons' coupling lay within 20% of the value that follows from measurements in five (listed by Devreese, arXiv:cond-mat/0004497) and was half of it in CuCl (whose measured phonon we took from memory), and holes, edges of d or f bands and compounds of Pb, Bi or Po weren't tested."}, "notes": ["Masses are in electron masses, at the polar phonons' energy from each band edge, and α is the Fröhlich coupling. The model leaves out short-range forces, which can trap a carrier whatever its α.", "The remaining notes are on the crystal's structure and ground state.", "The gap in r²SCAN is typically 20 to 30% too narrow, by our tests."], "structure": {"cell": {"a": 3.067, "b": 4.426, "c": 6.198}, "sites": [["Ca", "1a", 0, 0, 0], ["Mg", "1c", 0, 0, 0.5], ["Mg", "2t", 0.5, 0.5, 0.2617], ["O", "1e", 0, 0.5, 0], ["O", "1g", 0, 0.5, 0.5], ["O", "2s", 0.5, 0, 0.2734]], "relaxed_in": "r²SCAN", "starting_structure": "a calculated one from the Open Quantum Materials Database"}, "values": {"electron_frohlich_coupling": 2.08, "electron_polaron_binding_meV": 156, "electron_polaron_mass_m_e": 0.56, "hole_frohlich_coupling": 4.59, "hole_polaron_binding_meV": 356, "hole_polaron_mass_m_e": 6.9, "mean_longitudinal_polar_phonon_meV": 73}, "ground_state": {"method": "r²SCAN", "program": "dft", "energy_above_hull_meV_per_atom": 101, "magnetic_order": "none"}, "notes_on_the_results": {"notes": ["ε∞ is 3.23 and ε₀ is 16.6, and 1/ε∞ − 1/ε₀, as a mean over directions, is 0.249. The longitudinal polar modes that screen most lie between 45 and 86 meV.", "Electrons, at Γ: the conductivity mass is 0.37, and α uses ⟨√m⟩² = 0.36. Summed over the polar modes, α is 2.08, and with a mean phonon of 73 meV the length √(ħ/2mω) is 12.0 Å. The polaron is bound by 156 meV, and its mass is 0.56.", "Holes, at Γ: the conductivity mass is 1.9, and α uses ⟨√m⟩² = 1.8, over 2 bands. Summed over the polar modes, α is 4.59, and with a mean phonon of 72 meV the length √(ħ/2mω) is 5.5 Å. The polaron is bound by 356 meV, and its mass is 6.9. With the band's anisotropy, the coupling adds to the polaron's mass, to first order, as α = 5.07 would in a round band. The bands' mixing, which is left out, would make the polaron heavier. By direction and band, the masses run from about 0.36 to 3.7 or more, so one mass stands for them only roughly. So heavy a carrier, with so short a length, may really be a small polaron, which this model doesn't describe. The band is no ellipsoid, and by a rough estimate its warping could change the polaron's mass by a tenth to a fifth.", "Each band within 0.12 eV of an edge is calculated out to 0.4 Å⁻¹ from it, and interpolated smoothly between the calculated directions. The conductivity mass is from the carriers' mean squared speed in those bands, by Boltzmann's weights. Their kT is set to two fifths of the phonons' energy, so that a parabolic band's current would be carried at that energy.", "For the coupling and the range of masses, a band is taken as a parabola in each direction, which understates α and the polaron's mass where it flattens further out. Where it doesn't reach the phonons' energy, the parabola is fitted where it comes nearest to that, and is rough. In the coupling, a split-off band counts by its Boltzmann factor at 300 K, or is left out if it's over 0.04 eV away and flat in some direction. A polaron's mass is the conductivity mass times the factor that Feynman's whole solution gives for the ellipsoid that best fits its band."]}, "run_times": {"this_property": ["r²SCAN DFPT Γ-point phonons, permittivity and Born charges with their ground state (8 atoms, 108 k-points, further k-points of its own for the field's response): 18 s on 16 vCPUs (Intel Xeon).", "r²SCAN single point with band energies (8 atoms, 108 k-points, bands at 56 k-points): 4 s on 4 vCPUs (AMD EPYC).", "Together these used 5.1 vCPU-minutes."]}}